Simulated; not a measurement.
{"formula": "Ba2RhRuO6", "space_group": "C2/m", "property": "electric field gradients and quadrupole couplings", "method": {"name": "r²SCAN", "program": "dft", "known_error": "In our tests on 74 crystals, none a known magnet or with a U, 83 quadrupole couplings lay typically 10% from the measured ones, but small ones can be far off, and in four salts with nearly degenerate d orbitals Fe's Mössbauer splittings were mostly 1.6 to 3 times too large."}, "notes": ["The gradients are for atoms at rest. Vzz is the tensor's principal value of largest size. A coupling is the size of eQVzz/h, for the isotope's tabulated quadrupole moment Q (Stone, IAEA, INDC(NDS)-0833, 2021). A site's number counts its element's sites in the structure's order.", "The gradients are those of the magnetic state, whose order, uneven filling of the orbitals or slight distortion can give a site a gradient or an asymmetry that the structure's symmetry forbids. Where it makes a site's atoms differ, the largest is given. An NQR line leaves out the hyperfine field of that order, which would split it.", "The remaining notes are on the crystal's structure and ground state.", "Without a U, r²SCAN can turn an insulating oxide or halide with moments into a metal.", "r²SCAN can give a metal moments that are too large, or that the real one lacks, and can choose the wrong order."], "caution": "Some of these results are doubtful; see the notes after them.", "structure": {"cell": {"a": 9.84, "b": 5.678, "c": 5.701, "beta": 125.38}, "sites": [["Ba", "4i", 0.2502, 0, 0.7501], ["Rh", "2a", 0, 0, 0], ["Ru", "2d", 0, 0.5, 0.5], ["O", "4i", 0.2551, 0, 0.2295], ["O", "8j", 0.0134, 0.2548, 0.2687]], "relaxed_in": "r²SCAN", "starting_structure": "a calculated one from the Alexandria database"}, "values": {"sites": {"Ba": {"Vzz_1e21_V_per_m2": -0.73, "asymmetry": 0.93, "isotope": "137Ba", "quadrupole_coupling_size_MHz": 4.16, "highest_NQR_line_MHz": 2.36}, "Rh": {"Vzz_1e21_V_per_m2": -0.56, "asymmetry": 0.68}, "Ru": {"Vzz_1e21_V_per_m2": 0.4, "asymmetry": 0.76, "isotope": "101Ru", "quadrupole_coupling_size_MHz": 4.46, "highest_NQR_line_MHz": 1.23}, "O1": {"Vzz_1e21_V_per_m2": 13.4, "asymmetry": 0.05, "Vzz_axis": "along its bonds to Rh and Ru", "isotope": "17O", "quadrupole_coupling_size_MHz": 8.29, "highest_NQR_line_MHz": 2.49}, "O2": {"Vzz_1e21_V_per_m2": 13.7, "asymmetry": 0.04, "Vzz_axis": "along its bonds to Rh and Ru", "isotope": "17O", "quadrupole_coupling_size_MHz": 8.45, "highest_NQR_line_MHz": 2.54}}}, "ground_state": {"method": "r²SCAN", "program": "dft", "energy_above_hull_meV_per_atom": 45, "magnetic_order": "ferromagnetic"}, "notes_on_the_results": {"notes": ["By Löwdin's projections, O1's p orbital along the axis of Vzz holds 1.44 electrons, and the two across it 1.73 each on average; O2's p orbital along the axis of Vzz holds 1.44 electrons, and the two across it 1.74 each on average. These counts move charge from anions to cations, so they compare only between sites with like neighbours, and to about 0.03 electron. In our tests such counts followed large changes of a gradient, but not always those of about 10%.", "At Ba, Rh and Ru, a coarser mesh of k-points may change the gradient by up to a quarter, or by 0.04 × 10²¹ V/m² where it is small.", "Where the asymmetry is near 1, Vzz's sign and axis say little.", "The remaining notes are on the crystal's structure and ground state.", "The ground state leaves out spin–orbit coupling, which is strong on Ru, and can change or remove the moments, and with them the order and any gap."]}, "run_times": {"this_property": ["r²SCAN single point with electric field gradients, 2 runs (10 atoms, spin-polarised): 62 s (11×11×11 k-mesh) and 3.2 min (3,072 k-points) on 16 vCPUs (Intel Xeon).", "r²SCAN single point (10 atoms, 720 k-points, spin-polarised): 61 s on 16 vCPUs (Intel Xeon).", "Together these used 85 vCPU-minutes."]}}